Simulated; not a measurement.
{"step": "SiH(CH3)3* → Si(CH3)3* + H*", "covered_by": "acac*, 5 in the cell, or 3.1 a nm²", "abbreviations": {"acac": "acetylacetonate, C5H7O2"}, "face": "Ir(111)", "about": "Part of a network of reactions for the thermal atomic layer deposition of Ir on itself. The slab was cut from the crystal at rev-vdW-DF2's lattice (a = 3.859 Å), and is 11.1 Å thick, with its lowest 67% of atoms held. In rev-vdW-DF2's tests of this slab with Cl, CO and an adatom, a finer k-mesh than the energies' moved an energy of adsorption by up to 0.02 eV (1.0%), a wider cell (where the site was the same) by 0.05 eV (2.3%), and more held layers by 0.06 eV (2.9%), where the percentages are of those energies' mean size.", "method": "Plane-wave PAW DFT in our DFT code. rev-vdW-DF2 made the structures and vibrations, from starts that learned potentials proposed, and r²SCAN+rVV10, optB88-vdW and RPBE are single points on those structures. optB88-vdW is close kin to rev-vdW-DF2, so their agreement shows little. RPBE has no dispersion, so it binds large fragments too weakly, to the slab and to each other. A star marks what is adsorbed. Energies are electronic, with no zero-point energy unless they say so. PET-MAD ran with D3 dispersion. The slab is Ir150, with its lowest 100 atoms held, in a cell of 1.61 nm² by 32.5 Å, with a dipole correction. Its k-mesh is 2×2 shifted for structures and 3×3 shifted for energies, which are extrapolated from a Gaussian smearing of 0.2 eV. Each energy had a search for lower electronic states. rev-vdW-DF2's also tested for a magnet, and the other methods have spin only where it found one. In a bond or a structure the slab's atoms are marked (s) and the layer's (l), and z is from the slab's highest atom under the layer alone. Atoms count as bonded within 1.22 times the sum of their covalent radii plus 0.1 Å, and hollows of different stacking aren't told apart. Wavenumbers are with the slab held still, so by the reduced mass the stretch of a bond to one of its atoms is too low, by up to about half where that atom is much the lighter. The layer is held still too, so the stretch of a heavy atom's bond to one of its light atoms can be several times too low. The layer's copies are spectators, and whatever the equation names is added to them. Every structure has that same count, which stay whole on the slab but are arranged anew, and its energy is taken against the layer alone, as its own search arranged it, which needn't be the lowest way. What is added can squeeze the spectators into the rest of a small cell, which can cost more than on a wide face at this coverage. Only a metal atom that is added, bare or in a complex, may bond to spectators, and not if one of its ligands is their like. Any other bond to one counts as another species, and so as another step. Whether such a layer would form, or last at a process's temperature, isn't tested here. Each reactant and product is at its lowest found, in a cell of its own with the whole layer. But SiH(CH3)3* was sought by landing the free molecule, so a lower form may lie behind a barrier. A path may pass through such a form, and the values still count from the given one.", "the_layer_alone_in_rev-vdW-DF2": {"copies_by_their_bonds": {"C to 1 Ir; O to 1 Ir (×2)": 3, "C to 1 Ir (×2); O to 1 Ir (×2)": 2}}, "search": "The learned potential PET-MAD began 18 scans and 40 guesses with the bonds half made, tried tops in 64 further arrangements of the spectators, and refined the lowest. DFT tried 2 of its lowest paths, and a lower one may exist. Moves between sites, of the spectators too, are taken to be faster than the step.", "known_errors": ["Against 15 barriers of small molecules on Ru, Rh, Ir and NiAl, derived from measurements (three are those of functionals that match molecular beams, one of them RPBE), the mean absolute error was 0.41 eV (46% of the mean size) in rev-vdW-DF2, 0.50 (55%) in r²SCAN+rVV10, 0.35 (39%) in optB88-vdW and 0.16 (18%) in RPBE. On average rev-vdW-DF2 put the 7 from the gas 0.56 eV (77%) too low, the 5 splittings on the surface 0.29 eV (31%) too low and the 3 recombinations 0.28 eV (22%) too high. In rev-vdW-DF2, 29 differences between them of over 0.2 eV (0.87 on average) were 58% off, and 86% had the right sign. So rev-vdW-DF2 missed our pass mark (0.2 eV and 25%, with differences under 50% off and 85% right in sign). RPBE met it. Trends between faces are barely tested. No measured case had a halogen, a precursor or a large ligand, or was on Mo or a silicide.", "That check is of clean faces. Among spectators only two values were checked, water's binding among O on Ru and CO's barrier to burning among O on Rh (with 0.44 of a layer, against the measured 0.5), and the mean absolute error was 0.18 eV (20% of the mean size) in rev-vdW-DF2, 0.33 (37%) in r²SCAN+rVV10, 0.18 (21%) in optB88-vdW and 0.27 (30%) in RPBE. These are too few for a pass.", "A lower arrangement may exist. A fragment that is no step's reactant has seldom had such a start.", "Of 161 random states and tops on covered faces, a search twice as long from another seed found one lower by over 0.1 eV for 29 (18%), by 1.12 eV at most, and only a higher one for 25. It found one for 1 of the 2 that had none.", "In 14 random cases with no spin in the narrower cells, VASP's r²SCAN+rVV10 gave the saddles' heights over their two ends within 0.008 eV of this program's on average (1.0% of their mean size), and 0.04 eV at worst."], "outcome": "The top is a saddle that was converged on DFT's forces, with a negative curvature along its mode. DFT relaxations from its two sides gave the structures before and after it. Those could stop at 0.05 eV/Å, so either may be a shelf and no true minimum.", "top_above_the_reactants_eV": {"covered": {"r²SCAN+rVV10": 0.76, "optB88-vdW": 1.25, "RPBE": 3.13}}, "top_above_the_free_molecule_eV": {"covered": {"r²SCAN+rVV10": 0.37, "optB88-vdW": 0.77, "RPBE": 3.44, "signs": "agree"}}, "rates": {"about": "By transition-state theory, at kT/h over the highest in free energy of the top and the two sides, with no tunnelling, diffusion or count of equivalent paths. Where two fragments meet, a constant is per site, and is to be multiplied by both coverages. The adsorbate's atoms vibrate harmonically on a rigid slab, with imaginary modes and those under 50 cm⁻¹ raised to that, which understates the entropy of what is loosely bound. They leave out the layer's own vibrations and the entropy of its arrangements. The products apart have no energy here, so no rise to them is counted.", "°C": [200, 300, 400], "forward": {"rev-vdW-DF2_zero_point_change_to_the_top_eV": 0.03, "rev-vdW-DF2_prefactor_over_the_top_at_300_°C_per_s": "8.3e+09", "log10_rate_constant_per_s": {"rev-vdW-DF2": [-1.5, 0.5, 1.8], "r²SCAN+rVV10": [1.5, 2.9, 3.9], "optB88-vdW": [-3.7, -1.4, 0.2], "RPBE": [-23.7, -17.9, -13.8], "range": [25.2, 20.8, 17.7], "range_without_RPBE": [5.2, 4.3, 3.7]}}, "from_the_gas": {"about": "Of an ideal gas that is trapped at every collision, and then either leaves or takes this step, on 15 sites a nm². It assumes a free way to where the path begins, which may be a ready hole in the layer, so the real chance may be orders of magnitude lower.", "collisions_per_site_and_s_at_10_Pa": [9400.0, 8500.0, 7900.0], "log10_chance_per_collision_if_the_way_in_is_free": {"rev-vdW-DF2": [-14.4, -12.9, -11.8], "r²SCAN+rVV10": [-10.7, -9.9, -9.2], "optB88-vdW": [-15.0, -13.4, -12.2], "RPBE": [-43.5, -36.9, -32.2], "range": [32.8, 27.0, 23.0], "range_without_RPBE": [4.3, 3.5, 3.0]}}}, "in_rev-vdW-DF2": {"apart": {"SiH(CH3)3*": "it lies clear of the slab", "H*": "H to 1 Ir"}, "along_the_path": {"before": {"eV_against_the_top_on_the_structures_mesh": -0.3, "parting_Si5–H6_Å": 1.5, "bonded": "it lies clear of the slab"}, "top": {"eV_against_the_top_on_the_structures_mesh": 0.0, "parting_Si5–H6_Å": 1.7, "bonded": "Si to 1 Ir; H to 1 Ir"}, "after": {"eV_against_the_top_on_the_structures_mesh": -0.28, "parting_Si5–H6_Å": 2.64, "bonded": "Si to 1 Ir; H to 2 Ir"}}, "at_the_top": {"bonds_to_the_slab_Å": {"Si5–Ir(s)": [2.92], "H6–Ir(s)": [1.68]}, "own_bonds_Å": {"C1–Si5": 1.9, "Si5–H6": 1.7, "Si5–C7": 1.86, "Si5–C11": 1.87}, "bader_charge_e": 0.19, "bader_charges_e": {"C1": -0.68, "Si5": 2.61, "C7": -0.74, "C11": -0.69}, "work_function_eV": {"the_layer_alone": 3.24, "with_it": 3.3}, "wavenumbers_cm-1": "85i 113 125 156 175 208 221 259 263 279 295 330 378 615 684 694 713 752 775 829 837 856 973 1213 1217 1230 1382 1396 1402 1404 1417 1433 1773 2884 2931 2938 2989 3003 3009 3042 3104 3128", "to_the_nearest_spectators_Å": ["H12–H(l) 1.90", "H10–H(l) 2.02", "H9–O(l) 2.08"], "structure_Å": "C1 0.00 0.00 4.18; H2 -0.20 -0.88 4.81; H3 1.00 -0.11 3.74; H4 -0.01 0.89 4.83; Si5 -1.37 0.23 2.88; H6 -0.61 -0.71 1.70; C7 -1.84 2.03 2.99; H8 -2.18 2.13 4.04; H9 -1.00 2.70 2.81; H10 -2.68 2.29 2.33; C11 -2.91 -0.60 3.54; H12 -3.66 -0.69 2.74; H13 -3.31 0.06 4.32; H14 -2.74 -1.59 3.97; Ir(s) -0.99 -0.45 0.08; H(l) -4.84 -2.12 3.17; H(l) -4.46 2.27 3.28; O(l) -0.39 4.46 1.90"}}, "notes": ["Some of the clean face's values are from a cell of another width.", "The clean face's top is no saddle.", "In RPBE the reactant lies above the free molecule at this structure, so barriers and rates from that state mean little there."], "doubts": ["Some of these results are doubtful; see the notes after them."], "notes_on_the_results": {"doubts": ["On PET-MAD 38 of 112 starts of SiH(CH3)3* on the clean face broke up, so it may split as it lands. Its state is only the lowest that stayed whole."]}, "run_times": ["a search for a fragment's layers with the learned potential PET-MAD (276 atoms): 7,503 s on 16 vCPUs (AMD EPYC).", "anneals by molecular dynamics, and relaxations with a learned potential, and not DFT (220 atoms): 168 s on one shared H100.", "relaxations with a learned potential, and not DFT (220 atoms): 5 s on one shared H100.", "rev-vdW-DF2 relaxation of a slab in our DFT code, 5 runs (220 atoms): 433 to 1,259 s each on 16 vCPUs (AMD EPYC, Intel Xeon).", "a run of our DFT code that needed more memory, 2 runs (220 to 234 atoms): 724 to 1,130 s each on 32 vCPUs (AMD EPYC).", "rev-vdW-DF2 single point on a slab in our DFT code, with a search for lower electronic states, 2 runs (220 to 234 atoms): 925 to 1,214 s each on 60 vCPUs (AMD EPYC, Intel Xeon).", "a search for a fragment's poses with the learned potential PET-MAD (164 atoms): 947 s on 16 vCPUs (Intel Xeon).", "a search for a step's saddles with the learned potential PET-MAD, 2 runs (164 to 234 atoms): 5,600 to 6,922 s each on 16 vCPUs (Intel Xeon).", "a search for a fragment's poses among spectators with the learned potential PET-MAD (234 atoms): 1,368 s on 16 vCPUs (Intel Xeon).", "rev-vdW-DF2 search for a saddle and its ends in our DFT code, with the learned potential PET-MAD choosing the steps (234 atoms): 5,092 s on 16 vCPUs (Intel Xeon).", "r²SCAN+rVV10 single point on a slab in our DFT code, with a search for lower electronic states, 2 runs (220 to 234 atoms): 615 to 673 s each on 32 vCPUs (AMD EPYC, Intel Xeon).", "optB88-vdW single point on a slab in our DFT code, with a search for lower electronic states, 2 runs (220 to 234 atoms): 180 to 201 s each on 32 vCPUs (AMD EPYC).", "RPBE single point on a slab in our DFT code, with a search for lower electronic states, 2 runs (220 to 234 atoms): 131 to 177 s each on 32 vCPUs (AMD EPYC).", "rev-vdW-DF2 single point on a slab in our DFT code, with a search for lower electronic states (220 atoms): 237 s on 16 vCPUs (Intel Xeon).", "rev-vdW-DF2 force constants of an adsorbate by finite differences in our DFT code, 3 runs (234 atoms): 1,650 to 5,585 s each on 16 vCPUs (AMD EPYC, Intel Xeon)."]}